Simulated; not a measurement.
{"material": "monolayer PtS₂ on Ta(111)", "family": "contacts to monolayer semiconductors", "design": {"channel": "PtS2", "contact": "Ta", "face": "(111)"}, "system": "monolayer PtS₂ on Ta(111)", "channel": "PtS₂", "contact": "Ta", "contact_structure": "bcc", "contact_face": "(111)", "method": "One unstrained sheet on a slab of the contact, relaxed in r²SCAN+rVV10 by our DFT code, with 0.1 eV of Gaussian smearing, from a structure that the learned potential PET-MAD had chosen and relaxed. The free sheet's HSE06 band edges, with spin–orbit shifts from r²SCAN in VASP, are placed by the electrostatic potential at the sheet's innermost atoms. The values are the cells' weighted mean.", "check_against_measurements": {"summary": "Against published spectra of 18 monolayers on clean conductors (such as those of Bruix et al.), hole barriers were 0.20 eV off (root mean square, and 0.64 at worst), and the change from one channel to another 0.13 eV off, while three monolayer transistors' electron barriers (Xing et al. and Liu et al.) were 0.16 to 0.63 eV under the calculated ones. The change from one contact to another is much less sure: in those spectra it was 0.23 eV off, no better than predicting no change (0.20), and in devices, mostly of thicker flakes that were calculated as one sheet, it was 0.34 eV off against 0.42, a gain that rests on one laboratory's series, with only 5 of 14 large calculated changes measured at half their size or more. One more measured contact gave no result, as its relaxation didn't settle. A later comparison, with one spectrum each of MoSSe, WSSe, PtTe₂, phosphorene, arsenene and PbI₂ (such as that of Sakano et al.), was worse: their hole barriers were 0.38 eV off (0.73 for phosphorene), and a change of channel 0.41 eV, against 0.73 for predicting none. Beyond those, only the dichalcogenides of Mo and W, PtSe₂, InSe and GaSe were compared. The other properties, the metallic compounds and most of the other contacts weren't.", "properties": {"electron barrier": {"bar": "missed, with an error of 0.23 eV in a change of contact in spectra, against 0.20 for predicting no change, though it met the bar in devices and, over all the spectra, for a change of channel", "least_change_taken_as_resolved": "0.45 eV"}, "hole barrier": {"bar": "missed, with an error of 0.23 eV in a change of contact in spectra, against 0.20 for predicting no change, though it met the bar in devices and, over all the spectra, for a change of channel", "least_change_taken_as_resolved": "0.45 eV"}}, "failed": {"a barrier's change between two contacts, against spectra": "an error in a change of 0.23 eV, against a bar of 0.40 and 0.20 for predicting no change, though it beat that against devices"}}, "limits": "This is an ideal, clean and static contact to an undoped sheet, unlike a metal that is evaporated straight onto one. The free sheet's edges are moved rigidly, which leaves out the contact's screening of the gap and the mixing of their states. Barriers read from transistors can be far lower. Only pure Fe, Co and Ni have spin, and no charge density wave is looked for, though a contact's free top layer can relax into one. The sheet can shift one thin slab's work function by up to about 0.3 eV.", "caution": "Some of these results are doubtful; see the notes after them.", "definitions": "The electron barrier is the sheet's conduction edge less the Fermi level, and the hole barrier the Fermi level less its valence edge. The spacing is between the two facing planes of atoms. The work of separation parts the two without letting either relax.", "free_sheet": {"structure": "1T", "lattice_A": [3.523, 3.523], "ionisation_energy_eV": 6.964, "electron_affinity_eV": 4.313}, "values": {"electron_barrier_eV": 2.064, "hole_barrier_eV": 0.587, "work_function_of_slab_underside_eV": 3.898, "vacuum_level_change_on_adding_sheet_eV": 1.729, "rigid_work_of_separation_J_per_m2": 7.283, "spacing_between_outer_planes_A": 1.015}, "cells": [{"contact_thickness": "8 planes", "contact_strains": [-0.0, -0.0], "area_A2": 75.25, "weight": 0.5, "values": {"electron_barrier_eV": 2.06, "hole_barrier_eV": 0.59, "work_function_of_slab_underside_eV": 3.937, "vacuum_level_change_on_adding_sheet_eV": 1.687, "rigid_work_of_separation_J_per_m2": 7.301, "spacing_between_outer_planes_A": 1.023}, "largest_force_eV_per_A": 0.018, "structure_from_learned_potential": {"cell_A": [[-1.762, 9.154, 0.0], [-7.047, -6.103, 0.0], [0.0, 0.0, 25.118]], "symbols": ["Pt", "S", "S", "Pt", "S", "S", "Pt", "S", "S", "Pt", "S", "S", "Pt", "S", "S", "Pt", "S", "S", "Pt", "S", "S", "Ta", "Ta", "Ta", "Ta", "Ta", "Ta", "Ta", "Ta", "Ta", "Ta", "Ta", "Ta", "Ta", "Ta", "Ta", "Ta", "Ta", "Ta", "Ta", "Ta", "Ta", "Ta", "Ta", "Ta", "Ta", "Ta", "Ta", "Ta", "Ta", "Ta", "Ta", "Ta"], "positions_A": [[-13.096, 1.285, 16.083], [-13.116, 2.963, 17.936], [-11.149, 2.028, 14.7], [-14.772, 3.755, 16.504], [-15.098, 6.032, 17.543], [-13.057, 4.897, 15.434], [-11.124, 4.121, 17.763], [-11.844, 6.239, 18.118], [-9.937, 5.232, 13.955], [-13.314, 7.015, 16.34], [-13.277, 9.154, 17.272], [-12.01, 7.995, 14.582], [-8.238, 4.122, 17.354], [-7.513, 6.236, 17.544], [-6.567, 4.084, 13.966], [-9.712, 6.593, 17.524], [-9.659, 8.89, 17.554], [-7.334, 7.517, 14.022], [-11.356, 9.902, 16.121], [-11.377, 11.586, 17.854], [-9.396, 10.124, 14.718], [-0.911, 4.626, 13.482], [-4.43, 1.488, 13.132], [0.024, 0.017, 13.518], [-3.508, -3.006, 13.545], [-7.108, 1.021, 12.34], [-3.528, 4.075, 12.337], [-6.165, -3.55, 12.46], [-2.592, -0.541, 12.352], [-6.166, 3.56, 11.544], [-2.642, 6.611, 11.544], [-5.285, -1.017, 11.544], [-1.762, 2.034, 11.544], [-3.523, -3.051, 10.553], [0.0, 0.0, 10.553], [-4.404, 1.526, 10.553], [-0.881, 4.577, 10.553], [-2.642, -0.508, 9.601], [-6.166, -3.56, 9.601], [-3.523, 4.068, 9.601], [-7.047, 1.017, 9.601], [-1.762, 2.034, 8.507], [-5.285, -1.017, 8.507], [-2.642, 6.611, 8.507], [-6.166, 3.56, 8.507], [-7.927, -1.526, 7.767], [-4.404, 1.526, 7.767], [-8.808, 3.051, 7.767], [-5.285, 6.102, 7.767], [-7.047, 1.017, 7.0], [-3.523, 4.068, 7.0], [-6.166, -3.56, 7.0], [-2.642, -0.508, 7.0]]}, "structure_after_dft": {"cell_A": [[-1.762, 9.154, 0.0], [-7.047, -6.103, 0.0], [0.0, 0.0, 25.118]], "symbols": ["Pt", "S", "S", "Pt", "S", "S", "Pt", "S", "S", "Pt", "S", "S", "Pt", "S", "S", "Pt", "S", "S", "Pt", "S", "S", "Ta", "Ta", "Ta", "Ta", "Ta", "Ta", "Ta", "Ta", "Ta", "Ta", "Ta", "Ta", "Ta", "Ta", "Ta", "Ta", "Ta", "Ta", "Ta", "Ta", "Ta", "Ta", "Ta", "Ta", "Ta", "Ta", "Ta", "Ta", "Ta", "Ta", "Ta", "Ta"], "positions_A": [[-13.165, 1.41, 16.099], [-13.093, 2.964, 17.959], [-11.142, 2.048, 14.687], [-14.772, 3.745, 16.522], [-15.152, 5.983, 17.505], [-13.03, 4.862, 15.448], [-11.142, 4.122, 17.618], [-11.853, 6.266, 17.978], [-9.989, 5.204, 13.931], [-13.375, 6.99, 16.292], [-13.352, 9.153, 17.223], [-11.996, 8.015, 14.606], [-8.258, 4.085, 17.154], [-7.549, 6.209, 17.424], [-6.537, 4.068, 13.945], [-9.736, 6.615, 17.345], [-9.684, 8.872, 17.556], [-7.304, 7.536, 13.972], [-11.377, 9.895, 16.111], [-11.397, 11.592, 17.765], [-9.364, 10.096, 14.734], [-0.895, 4.58, 13.559], [-4.485, 1.503, 13.148], [0.037, 0.025, 13.58], [-3.532, -3.0, 13.522], [-7.117, 1.011, 12.36], [-3.54, 4.059, 12.377], [-6.175, -3.567, 12.476], [-2.615, -0.517, 12.353], [-6.166, 3.56, 11.514], [-2.642, 6.611, 11.514], [-5.285, -1.017, 11.514], [-1.762, 2.034, 11.514], [-3.523, -3.051, 10.571], [0.0, 0.0, 10.571], [-4.404, 1.526, 10.571], [-0.881, 4.577, 10.571], [-2.642, -0.508, 9.66], [-6.166, -3.56, 9.66], [-3.523, 4.068, 9.66], [-7.047, 1.017, 9.66], [-1.762, 2.034, 8.557], [-5.285, -1.017, 8.557], [-2.642, 6.611, 8.557], [-6.166, 3.56, 8.557], [-7.927, -1.526, 7.777], [-4.404, 1.526, 7.777], [-8.808, 3.051, 7.777], [-5.285, 6.102, 7.777], [-7.047, 1.017, 7.074], [-3.523, 4.068, 7.074], [-6.166, -3.56, 7.074], [-2.642, -0.508, 7.074]]}}, {"contact_thickness": "9 planes", "contact_strains": [-0.0, -0.0], "area_A2": 75.25, "weight": 0.5, "values": {"electron_barrier_eV": 2.067, "hole_barrier_eV": 0.583, "work_function_of_slab_underside_eV": 3.858, "vacuum_level_change_on_adding_sheet_eV": 1.771, "rigid_work_of_separation_J_per_m2": 7.266, "spacing_between_outer_planes_A": 1.007}, "largest_force_eV_per_A": 0.038, "structure_from_learned_potential": {"cell_A": [[-1.762, 9.154, 0.0], [-7.047, -6.103, 0.0], [0.0, 0.0, 26.046]], "symbols": ["Pt", "S", "S", "Pt", "S", "S", "Pt", "S", "S", "Pt", "S", "S", "Pt", "S", "S", "Pt", "S", "S", "Pt", "S", "S", "Ta", "Ta", "Ta", "Ta", "Ta", "Ta", "Ta", "Ta", "Ta", "Ta", "Ta", "Ta", "Ta", "Ta", "Ta", "Ta", "Ta", "Ta", "Ta", "Ta", "Ta", "Ta", "Ta", "Ta", "Ta", "Ta", "Ta", "Ta", "Ta", "Ta", "Ta", "Ta", "Ta", "Ta", "Ta", "Ta"], "positions_A": [[-10.226, -0.343, 18.7], [-10.95, 1.778, 19.046], [-9.051, 0.682, 14.894], [-12.413, 2.543, 17.256], [-12.371, 4.672, 18.191], [-11.109, 3.49, 15.477], [-8.808, 2.123, 18.48], [-8.759, 4.422, 18.495], [-6.449, 2.951, 14.963], [-10.45, 5.427, 17.052], [-10.486, 7.122, 18.788], [-8.488, 5.582, 15.638], [-5.165, 2.923, 17.053], [-5.166, 4.595, 18.874], [-3.224, 3.613, 15.619], [-6.821, 5.368, 17.428], [-7.152, 7.658, 18.465], [-5.108, 6.519, 16.368], [-9.101, 8.809, 18.313], [-8.371, 10.919, 18.537], [-7.443, 8.676, 14.896], [-0.858, 4.614, 14.466], [-4.386, 1.591, 14.506], [-0.019, 0.065, 14.43], [-3.548, -3.112, 14.095], [-7.042, 1.034, 13.389], [-3.471, 4.037, 13.264], [-6.223, -3.547, 13.259], [-2.656, -0.519, 13.266], [-6.166, 3.56, 12.489], [-2.642, 6.611, 12.489], [-5.285, -1.017, 12.489], [-1.762, 2.034, 12.489], [-3.523, -3.051, 11.519], [0.0, 0.0, 11.519], [-4.404, 1.526, 11.519], [-0.881, 4.577, 11.519], [-2.642, -0.508, 10.494], [-6.166, -3.56, 10.494], [-3.523, 4.068, 10.494], [-7.047, 1.017, 10.494], [-1.762, 2.034, 9.607], [-5.285, -1.017, 9.607], [-2.642, 6.611, 9.607], [-6.166, 3.56, 9.607], [-7.927, -1.526, 8.5], [-4.404, 1.526, 8.5], [-8.808, 3.051, 8.5], [-5.285, 6.102, 8.5], [-7.047, 1.017, 7.743], [-3.523, 4.068, 7.743], [-6.166, -3.56, 7.743], [-2.642, -0.508, 7.743], [-6.166, 3.56, 7.0], [-2.642, 6.611, 7.0], [-5.285, -1.017, 7.0], [-1.762, 2.034, 7.0]]}, "structure_after_dft": {"cell_A": [[-1.762, 9.154, 0.0], [-7.047, -6.103, 0.0], [0.0, 0.0, 26.046]], "symbols": ["Pt", "S", "S", "Pt", "S", "S", "Pt", "S", "S", "Pt", "S", "S", "Pt", "S", "S", "Pt", "S", "S", "Pt", "S", "S", "Ta", "Ta", "Ta", "Ta", "Ta", "Ta", "Ta", "Ta", "Ta", "Ta", "Ta", "Ta", "Ta", "Ta", "Ta", "Ta", "Ta", "Ta", "Ta", "Ta", "Ta", "Ta", "Ta", "Ta", "Ta", "Ta", "Ta", "Ta", "Ta", "Ta", "Ta", "Ta", "Ta", "Ta", "Ta", "Ta"], "positions_A": [[-10.234, -0.392, 18.534], [-10.948, 1.751, 18.883], [-9.092, 0.652, 14.89], [-12.476, 2.477, 17.206], [-12.446, 4.633, 18.159], [-11.102, 3.504, 15.512], [-8.828, 2.099, 18.26], [-8.772, 4.356, 18.483], [-6.413, 2.954, 14.929], [-10.472, 5.376, 17.044], [-10.492, 7.076, 18.693], [-8.461, 5.547, 15.658], [-5.22, 2.987, 17.045], [-5.134, 4.557, 18.882], [-3.202, 3.612, 15.606], [-6.814, 5.327, 17.443], [-7.192, 7.569, 18.435], [-5.092, 6.457, 16.349], [-9.105, 8.725, 18.099], [-8.405, 10.849, 18.386], [-7.424, 8.663, 14.896], [-0.848, 4.62, 14.54], [-4.404, 1.581, 14.468], [0.002, 0.018, 14.522], [-3.604, -3.093, 14.066], [-7.054, 1.016, 13.416], [-3.49, 4.057, 13.266], [-6.23, -3.555, 13.282], [-2.66, -0.539, 13.307], [-6.166, 3.56, 12.479], [-2.642, 6.611, 12.479], [-5.285, -1.017, 12.479], [-1.762, 2.034, 12.479], [-3.523, -3.051, 11.486], [0.0, 0.0, 11.486], [-4.404, 1.526, 11.486], [-0.881, 4.577, 11.486], [-2.642, -0.508, 10.536], [-6.166, -3.56, 10.536], [-3.523, 4.068, 10.536], [-7.047, 1.017, 10.536], [-1.762, 2.034, 9.663], [-5.285, -1.017, 9.663], [-2.642, 6.611, 9.663], [-6.166, 3.56, 9.663], [-7.927, -1.526, 8.562], [-4.404, 1.526, 8.562], [-8.808, 3.051, 8.562], [-5.285, 6.102, 8.562], [-7.047, 1.017, 7.787], [-3.523, 4.068, 7.787], [-6.166, -3.56, 7.787], [-2.642, -0.508, 7.787], [-6.166, 3.56, 7.058], [-2.642, 6.611, 7.058], [-5.285, -1.017, 7.058], [-1.762, 2.034, 7.058]]}}], "notes_on_the_results": {"notes": ["in the first cell, the atoms of the sheet's lowest plane lie from 0.48 to 2.00 Å over the contact's top plane, and the barriers are means over places that differ by up to 1.40 eV", "in the second cell, the atoms of the sheet's lowest plane lie from 0.49 to 1.95 Å over the contact's top plane, and the barriers are means over places that differ by up to 1.36 eV", "a bond in the sheet has changed by over 10%, so the barriers only say where the free sheet's edges would lie"]}, "run_times": ["starting structure from the learned potential PET-MAD, 2 runs (53 to 57 atoms): 69 to 73 s each on 16 vCPUs (AMD EPYC).", "r²SCAN+rVV10 relaxation in our DFT code, 2 runs (53 to 57 atoms): 448 to 488 s each on 16 vCPUs (Intel Xeon).", "r²SCAN+rVV10 single point in our DFT code, 2 runs (53 to 57 atoms): 125 to 285 s each on 16 vCPUs (AMD EPYC, Intel Xeon).", "r²SCAN+rVV10 single points on the whole and its two parts in our DFT code, 2 runs (53 to 57 atoms): 85 to 103 s each on 16 vCPUs (AMD EPYC)."]}